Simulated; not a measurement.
{"formula": "SrAu2ZnSi", "space_group": "I-4m2", "property": "electric field gradients and quadrupole couplings", "method": {"name": "r²SCAN", "program": "dft", "known_error": "These runs use's own PAW data, which differ from the ground state's."}, "notes": ["The gradients are for atoms at rest. Vzz is the tensor's principal value of largest size. A coupling is the size of eQVzz/h, for the isotope's tabulated quadrupole moment Q (Stone, IAEA, INDC(NDS)-0833, 2021).", "Spin–orbit coupling is left out, which can move the gradients at and beside Au. In our tests it moved some heavy elements' by next to nothing, and Bi's in Bi₂Se₃ by over half."], "caution": "Some of these results are doubtful; see the notes after them.", "structure": {"cell": {"a": 4.459, "c": 10.491}, "sites": [["Sr", "2a", 0, 0, 0], ["Au", "4e", 0, 0, 0.3651], ["Zn", "2c", 0, 0.5, 0.25], ["Si", "2d", 0, 0.5, 0.75]], "relaxed_in": "r²SCAN", "starting_structure": "a calculated one from the Open Quantum Materials Database"}, "values": {"sites": {"Sr": {"Vzz_1e21_V_per_m2": 2.26, "asymmetry": 0.0, "isotope": "87Sr", "quadrupole_coupling_size_MHz": 16.7, "highest_NQR_line_MHz": 2.78}, "Au": {"Vzz_1e21_V_per_m2": 18.2, "asymmetry": 0.78, "Vzz_axis": "at right angles to c", "isotope": "197Au", "quadrupole_coupling_size_MHz": 241, "highest_NQR_line_MHz": 132}, "Zn": {"Vzz_1e21_V_per_m2": 2.67, "asymmetry": 0.0, "isotope": "67Zn", "quadrupole_coupling_size_MHz": 7.89, "highest_NQR_line_MHz": 2.37}, "Si": {"Vzz_1e21_V_per_m2": -1.47, "asymmetry": 0.0}}}, "ground_state": {"method": "r²SCAN", "program": "dft", "energy_above_hull_meV_per_atom": 41, "magnetic_order": "none"}, "notes_on_the_results": {"notes": ["By Löwdin's projections in the DFT code, Au's d orbitals hold 9.63 electrons, and dxy + dx²−y² − (dxz + dyz)/2 − dz² is −0.02, with z along the axis of Vzz. These counts move charge from anions to cations, so they compare only between sites with like neighbours, and to about 0.03 electron. A positive imbalance makes Vzz more positive, but uneven p orbitals, which aren't counted, often outweigh it.", "The gradient at Au is less sure than the known error says. Those of linear gold(I) were 11 to 38% too small, and those of square-planar gold(III) up to 1.9 mm/s off, most of all where the measured one is near zero.", "At Sr, Zn and Si, a coarser mesh of k-points may change the gradient by up to a quarter, or by 0.04 × 10²¹ V/m² where it is small."]}, "run_times": {"this_property": ["r²SCAN single point with electric field gradients (5 atoms, 3,888 k-points): 74 s on 4 vCPUs (Intel Xeon).", "r²SCAN single point with electric field gradients on a coarser k-mesh as a check (5 atoms, 1,728 k-points): 38 s on 4 vCPUs (Intel Xeon).", "r²SCAN single point (5 atoms, 864 k-points): 22 s on 4 vCPUs (AMD EPYC).", "Together these used 8.9 vCPU-minutes."]}}